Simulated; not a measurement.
{"formula": "VWCr2", "space_group": "P4/mmm", "property": "relaxed structure and formation energy", "method": {"name": "r²SCAN", "program": "dft", "known_error": "On magnetic metals in our tests, it missed measured formation enthalpies by 0.08 eV per atom and volumes by 2% on average. Its competing phases and elements may have used any of our builds. Put on one zero, their energies agreed within 0.13 meV per atom in nine of ten, but about one magnetic run in fifty ended in another state."}, "notes": ["A learned potential took the relaxation's first steps, and DFT finished it. No distortion of lower symmetry was looked for, except any that an order of spins or orbitals brings, so the crystal may be unstable against one.", "The values with spin–orbit coupling rest on a further run, with no atom moved and the spins started along c. All the others leave it out.", "The hull is built from a list of measured and predicted phases of these elements, in the same method. Most of those were relaxed by a learned potential and then loosely by DFT, which in a few left the potential's cell as it was.", "In our tests the cohesive energies of 22 transition metals missed by 0.4 eV per atom on average, and a compound carries its elements' errors in proportion.", "The states at the Fermi level are averaged over about 0.1 eV.", "The formation energy is relative to bcc V, bcc W and antiferromagnetic bcc Cr.", "Our list of phases has no other structure of this formula, so none was compared.", "r²SCAN puts the magnetic metals Cr, Fe and Co too low in energy beside many of their compounds, so one that has been made can seem unstable, most of all where that element is among its competing phases. In our tests, the formation energies of CoSb, Co₂P, Zr₂Co, HfCo₂, FeGe, FeSi and Cr₃Si lay about 0.1 to 0.2 eV per atom above measured ones, but those of Pt's alloys with Cr or Fe (CrPt₃, FePt, FePt₃ and Fe₃Pt) lay about as far below.", "r²SCAN can give a metal moments that are too large, or that the real one lacks, and can choose the wrong order."], "values": {"formation_energy_eV_per_atom": 0.058, "energy_above_hull_meV_per_atom": 100, "cohesive_energy_eV_per_atom": 4.85, "band_gap_eV": 0.0, "states_at_fermi_level_per_eV_per_atom": 0.5, "unenhanced_sommerfeld_coefficient_mJ_per_K2_per_mol_of_atoms": 1.19, "density_g_per_cm3": 10.65, "volume_Å3_per_atom": 13.21, "magnetic_order": "ferrimagnetic", "kind_of_order_is_decided_in_this_method": true, "net_moment_μB_per_formula_unit": 0.66, "formation_energy_with_spin_orbit_eV_per_atom": 0.061, "band_gap_with_spin_orbit_eV": 0.0, "states_at_fermi_level_with_spin_orbit_per_eV_per_atom": 0.52, "dimensions_of_bonding": 3, "is_polar": false, "nearest_neighbours_Å": {"V–Cr": 2.58, "W–Cr": 2.58}, "neighbours": {"V": "8 Cr at 2.58 Å, 4 W at 2.98 Å and 2 V at 2.98 Å", "W": "8 Cr at 2.58 Å, 4 V at 2.98 Å and 2 W at 2.98 Å", "Cr": "4 V at 2.58 Å, 4 W at 2.58 Å and 6 Cr at 2.98 Å"}, "lowest_mixture_of_other_formulas": [{"formula": "VW", "space_group": "Imma", "share_of_atoms": 0.5, "formation_energy_eV_per_atom": -0.083, "structure_is_from": "OQMD"}, {"formula": "Cr", "share_of_atoms": 0.5}], "energy_above_that_mixture_meV_per_atom": 100}, "structure": {"cell": {"a": 4.209, "c": 2.982}, "sites": [["V", "1a", 0, 0, 0], ["W", "1c", 0.5, 0.5, 0], ["Cr", "2e", 0, 0.5, 0.5]], "relaxed_in": "r²SCAN", "before_relaxation": {"source": "a calculated one from the Alexandria database", "space_group": "P4/mmm", "cell": {"a": 4.213, "c": 2.978}, "sites": [["V", "1a", 0, 0, 0], ["W", "1c", 0.5, 0.5, 0], ["Cr", "2e", 0, 0.5, 0.5]]}}, "run_times": {"relaxation_and_ground_state": ["The learned potential PET-OMat, first guess at the structure, which DFT may not use (4 atoms): 7 s on 4 vCPUs (Intel Xeon).", "r²SCAN single point, 5 runs (spin-polarised): from 10 s (4 atoms, 160 k-points) to 78 s (8 atoms, 288 k-points, light settings) on 4 vCPUs, summing to 3.1 min.", "r²SCAN relaxation (4 atoms, 700 k-points, spin-polarised, 7 steps): 24 s on 4 vCPUs (Intel Xeon).", "r²SCAN relaxation (4 atoms, 3,872 k-points, spin-polarised, 5 steps): 13 s on 16 vCPUs (AMD EPYC).", "r²SCAN single point, 14 runs (light settings): from 5 s (4 atoms, 588 k-points) to 22 s (8 atoms, 288 k-points, spin-polarised) on 4 vCPUs, summing to 2.9 min.", "r²SCAN single point with band energies (4 atoms, 3,872 k-points, bands at 354 k-points, spin-polarised): 9 s on 16 vCPUs (AMD EPYC).", "r²SCAN single point with density of states (4 atoms, 2,662 k-points, spin-polarised): 23 s on 4 vCPUs (Intel Xeon).", "r²SCAN+SOC single point with density of states (4 atoms, 2,662 k-points): 20 s on 16 vCPUs (AMD EPYC).", "Together these used 39 vCPU-minutes."]}}